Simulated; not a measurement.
{"formula": "Zr2V4Ga3N3", "space_group": "C2/c", "property": "magnetic moments under pressure", "method": {"name": "r²SCAN, from cells of slightly less and more volume with the shape and atoms relaxed, at 0 K", "program": "dft", "known_error": "In our tests of r²SCAN on three strongly magnetic metals, the net moment's fall with pressure was within 12% of the measured one in two of them, but three times too small in YFe₂, and in 29 crystals whose d ln m/d ln V was 1 or more, another meta-GGA found no magnetic order in half, and typically differed by a factor of two in the rest."}, "caution": "The crystal's structure or ground state is in some doubt; see the notes after the results.", "values": {"log_moment_slope_with_log_volume": 5.53, "hydrostatic_bulk_modulus_GPa": 150}, "structure": {"cell": {"a": 9.07, "b": 5.252, "c": 13.223, "beta": 103.23}, "sites": [["Zr", "8f", 0.0439, 0.0819, 0.8869], ["V", "8f", 0.1094, 0.4167, 0.0757], ["V", "8f", 0.2245, 0.4178, 0.4243], ["Ga", "4e", 0, 0.4466, 0.25], ["Ga", "8f", 0.2353, 0.1519, 0.2501], ["N", "4c", 0.25, 0.25, 0], ["N", "8f", 0.0812, 0.2442, 0.4998]], "relaxed_in": "r²SCAN", "starting_structure": "a calculated one from the Open Quantum Materials Database"}, "ground_state": {"method": "r²SCAN", "program": "dft", "energy_above_hull_meV_per_atom": 0, "magnetic_order": "antiferromagnetic"}, "notes_on_the_results": {"notes": ["With 2% less and more volume (steps of 0.02 in ln V), and the shape and atoms relaxed, in the same magnetic order, the pressure changes by +3.21 and −2.81 GPa, which is a bulk modulus of 150 GPa. Each 1% of volume changes a by 0.36%, b by 0.34% and c by 0.31%, and the angles too.", "The integral of the spin density's size, which is 0.42 μB per atom, changes by −10.86% when squeezed and by +11.26% when stretched, so d ln m/d ln V is 5.53.", "The remaining notes are on the crystal's structure and ground state.", "Only some starts reach its moments, and DFT often gives such a metal moments that the real one lacks, so this one's may not be real."]}, "run_times": {"this_property": ["r²SCAN relaxation in a fixed cell, 7 runs (24 atoms, 288 k-points, spin-polarised): from 5.0 min to 16 min (both of those: 3 steps) on 16 vCPUs (Intel Xeon), summing to 63 min."]}}